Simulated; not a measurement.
{"formula": "Cu2Te3", "space_group": "C2/m", "property": "orbital make-up of the electronic states", "method": {"name": "r²SCAN+rVV10, with Löwdin's projections of the states", "program": "our DFT code", "known_error": "In our tests on 61 crystals, our DFT code and VASP agreed within 0.05 eV on a centre and 1 point on a share nine times in ten, but another choice of orbitals often changes a share by 10 to 60% of itself, and typically moves a centre by 0.1 eV, or by 0.3 for an early metal's d and 0.7 for a metal's p."}, "notes": ["Our DFT code projects the states on free atoms' orbitals, made orthogonal by Löwdin's method, and our own script averages over energy, so counts and shares are approximate.", "A shell's centre is the mean energy of the middle 80% of its filled states, over all its element's atoms, and its marks are the means around their 10% and 90% points. Its count includes its share of the bonds, so a formally empty shell has one too.", "Energies are from the Fermi level, and states are counted down to −12 eV, or −17 for Te 5s and Te 5p. A shell may have gaps between its marks, so its centre is a mean and needn't be a level. Weight in a distant band can pull a mark far out, and the centre too.", "Densities of states are of both spins, and are converged to about 5%, except beside narrow peaks and in dips. Those at the Fermi level are averaged over about 0.1 eV, so beside a steep edge they take in its tail.", "The rest of the states lies in shells that aren't named, such as most elements' outer s, or in no orbital, as between the atoms. Most metals' empty p shells aren't projected on, so their neighbours' counts and shares take in part of that weight.", "These states are calculated without spin–orbit coupling, which would split Te 5p."], "values": {"filled_shells": {"Cu 3d": {"electrons_per_atom": 9.7, "centre_eV": -3.11, "lower_mark_eV": -4.2, "upper_mark_eV": -2.0}, "Te 5s": {"electrons_per_atom": 1.9, "centre_eV": -11.62, "lower_mark_eV": -13.2, "upper_mark_eV": -6.5}, "Te 5p": {"electrons_per_atom": 4.3, "centre_eV": -3.43, "lower_mark_eV": -6.2, "upper_mark_eV": -0.8}}, "states_at_the_fermi_level_per_eV_per_atom": 0.38, "mean_states_per_eV_per_atom_in_ranges_from_the_fermi_level": {"−1.5 to 0 eV": 0.52, "−0.3 to 0 eV": 0.4, "0 to 0.3 eV": 0.39, "0 to 1.5 eV": 0.41}, "shares_at_the_fermi_level_percent": {"Te 5p": 73, "Cu 3d": 17, "Te 5s": 3, "the rest": 7}, "states_at_the_fermi_level_per_eV_per_atom_of_its_element": {"Cu 3d": 0.16, "Te 5s": 0.017, "Te 5p": 0.46}}, "structure": {"cell": {"a": 7.321, "b": 3.924, "c": 16.099, "beta": 97.47}, "sites": [["Cu", "4i", 0.0519, 0, 0.1628], ["Cu", "4i", 0.1384, 0, 0.4696], ["Te", "4i", 0.2279, 0, 0.758], ["Te", "4i", 0.3113, 0, 0.0692], ["Te", "4i", 0.4181, 0, 0.396]], "relaxed_in": "r²SCAN+rVV10", "starting_structure": "a calculated one from the Alexandria database"}, "ground_state": {"method": "r²SCAN+rVV10", "program": "our DFT code", "energy_above_hull_meV_per_atom": 54, "magnetic_order": "none"}, "notes_on_the_results": {"notes": ["Within 1.5 eV of the Fermi level the density of states, per eV and atom and averaged over about 0.1 eV, is highest (0.61) at the lower end of that range. Within 1.5 eV of the Fermi level it is lowest (0.38) at the Fermi level."]}, "run_times": {"this_property": ["Our DFT code, r²SCAN+rVV10 single point with density of states (10 atoms, 300 k-points, 1,805-point k-mesh for the density of states): 53 s on 16 vCPUs (AMD EPYC)."]}}